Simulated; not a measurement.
{"formula": "V2O3F3", "space_group": "P1", "property": "refractive index and optical absorption", "method": {"name": "r²SCAN+U by independent particles, moved to HSE06's gap, without excitons, local fields, phonons or spin–orbit coupling", "program": "dft", "known_error": "We have no test on magnets, and in our tests on 54 other crystals with direct gaps over 1.2 eV, it missed the refractive index measured below the gap by 3% on average."}, "notes": ["In a magnet one shift for all transitions is crude, and those within an ion's own shell, which colour many such crystals, are missing.", "The onsets share the error of HSE06's gap. In our tests on seven magnetic oxides of Ti or V, HSE06's gap was 0.9 to 2.2 eV wider than the measured one.", "The remaining notes are on the crystal's structure and ground state.", "r²SCAN+U can choose the wrong magnetic order, or give one to a crystal that really has none.", "A U can give moments to a compound with one d electron that really has none, as it does the metal SrVO₃, and VO₂, whose ions really pair."], "caution": "The crystal's structure or ground state is in some doubt; see the notes after the results.", "values": {"refractive_index_at_long_wavelengths": 2.08, "electronic_permittivity": 4.33, "refractive_index_at_589_nm": 2.24, "refractive_index_at_589_nm_by_polarisation": {"at 46° from b": 1.96, "at 28° from a": 2.25, "at 44° from c": 2.48}, "birefringence_at_long_wavelengths": 0.422, "birefringence_at_589_nm": 0.52, "abbe_number": 6.0, "onset_of_direct_absorption_at_1_per_μm_eV": 2.86, "onset_above_band_gap_eV": 0.0, "onset_of_direct_absorption_at_10_per_μm_eV": 2.87, "direct_absorption_at_589_nm_per_μm": 0, "efficiency_of_an_ideal_solar_cell_0.5_μm_thick_by_direct_absorption_percent": 6.3}, "structure": {"cell": {"a": 5.165, "b": 5.154, "c": 12.987, "alpha": 88.94, "beta": 89.8, "gamma": 60.29}, "sites": [["V", "1a", 0, 0, 0], ["V", "1a", 0.0265, 0.9633, 0.5], ["V", "1a", 0.3223, 0.3583, 0.3408], ["V", "1a", 0.391, 0.3447, 0.8275], ["V", "1a", 0.6467, 0.657, 0.1588], ["V", "1a", 0.7209, 0.6298, 0.6685], ["O", "1a", 0.0063, 0.4257, 0.7408], ["O", "1a", 0.1342, 0.2334, 0.4044], ["O", "1a", 0.2675, 0.6532, 0.4074], ["O", "1a", 0.3703, 0.7664, 0.0755], ["O", "1a", 0.4376, 0.5542, 0.7379], ["O", "1a", 0.602, 0.4369, 0.2387], ["O", "1a", 0.6791, 0.249, 0.9039], ["O", "1a", 0.8047, 0.9125, 0.0748], ["O", "1a", 0.9239, 0.7715, 0.5748], ["F", "1a", 0.0437, 0.5648, 0.2374], ["F", "1a", 0.1066, 0.6684, 0.905], ["F", "1a", 0.2523, 0.1045, 0.9066], ["F", "1a", 0.3562, 0.9189, 0.5763], ["F", "1a", 0.4724, 0.996, 0.2381], ["F", "1a", 0.585, 0.9953, 0.7462], ["F", "1a", 0.7001, 0.0843, 0.3995], ["F", "1a", 0.7675, 0.3448, 0.5664], ["F", "1a", 0.9415, 0.3513, 0.0743]], "relaxed_in": "r²SCAN+U (U = 1 eV on V)", "starting_structure": "a calculated one from the Materials Project"}, "ground_state": {"method": "r²SCAN+U", "program": "dft", "energy_above_hull_meV_per_atom": 16, "magnetic_order": "antiferromagnetic"}, "notes_on_the_results": {"notes": ["Every transition is moved up by 1.32 eV, which makes the least direct gap 2.86 eV, as in HSE06. That is also its band gap, to within 0.02 eV.", "The transition across r²SCAN+U's least direct gap is weak: its Kane energy 2|p|²/m is 0.08 eV, as a mean over polarisations. The first transition at that point whose mean Kane energy is 1 eV or more lies 2.79 eV higher. But absorption is strong just above that gap, so the transition across the least direct gap doesn't describe the edge.", "The polarisations' onsets lie close together: their spread, from where one reaches 1 per μm to where all do, is 0.05 eV.", "Up to 10 eV, the mean ε₂, smoothed by 0.1 eV, has peaks of 4.9 at 3.1 eV and 6.2 at 5.8 eV.", "Sunlight (AM1.5G) offers 2.7 mA/cm² above the band gap of 2.85 eV, of which a film 500 nm thick on a mirror, with no reflection at its front, absorbs 2.7. With only the radiative loss of a perfect absorber with that gap, a film's efficiency would be 6.3%.", "The remaining notes are on the crystal's structure and ground state.", "Another structure of this formula, one built by analogy in space group P-1, is large and not calculated here, and lies about 11 meV per atom below the crystal by learned potentials' estimate. The estimate rests on a structure that a learned potential relaxed, and DFT didn't."]}, "run_times": {"this_property": ["HSE06 single point with band energies (48 atoms, 16 k-points, bands at 6 k-points, spin-polarised): 2.1 min on 32 vCPUs (AMD EPYC).", "r²SCAN+U single point with independent-particle optics (48 atoms, 96 k-points, 388 bands, k·p interpolation between the k-points, spin-polarised): 7.7 min on 16 vCPUs (AMD EPYC).", "r²SCAN+U single point with independent-particle optics (48 atoms, 96 k-points, 1 k-point for the optics, 126 empty bands, spin-polarised): 6.7 min on 16 vCPUs (AMD EPYC).", "Together these used 5.0 vCPU-hours."]}}